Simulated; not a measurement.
{"formula": "Li16Ta2ON8", "space_group": "R-3", "property": "electronic permittivity and Born charges", "method": {"name": "HSE06 perturbation theory, with the ions held, on the structure from r²SCAN", "program": "dft", "known_error": "In our tests of HSE06 on 19 crystals without moments, the electronic permittivity was typically 2% from the measured one, and at worst 35% too low."}, "notes": ["The indices and the reflectance, at normal incidence, hold well below the gap and above the vibrations, and the polarisability is by Clausius and Mossotti's relation. A single permittivity is a mean over directions, and the single index and the reflectance follow from the mean electronic permittivity. The principal indices are listed lowest first, and the birefringence is their spread.", "Tensors have x along a and y in the plane of a and b, and a Born tensor is that of the atom at its site's listed position, with a row for each direction of the field. An element's sites are numbered in the structure's order.", "The structure's stability wasn't tested in HSE06.", "The values leave out spin–orbit coupling.", "The remaining notes are on the crystal's structure and ground state.", "The gap in r²SCAN is typically 20 to 30% too narrow, by our tests."], "structure": {"cell": {"a": 5.939, "c": 25.298}, "sites": [["Li", "6c", 0, 0, 0.0775], ["Li", "6c", 0, 0, 0.4174], ["Li", "18f", 0.0076, 0.3676, 0.3097], ["Li", "18f", 0.0239, 0.3898, 0.8085], ["Ta", "6c", 0, 0, 0.2494], ["O", "3a", 0, 0, 0], ["N", "6c", 0, 0, 0.3265], ["N", "18f", 0.0011, 0.3119, 0.2246]], "relaxed_in": "r²SCAN", "starting_structure": "a calculated one from the Materials Project"}, "values": {"electronic_permittivity": 4.2, "refractive_index": 2.05, "principal_refractive_indices": [2.039, 2.054, 2.054], "birefringence": 0.015, "reflectance_below_the_gap": 0.118, "electronic_polarisability_Å3_per_formula_unit": 31.7, "electronic_permittivity_tensor": [[4.22, 0, 0], [0, 4.22, 0], [0, 0, 4.16]], "born_charges_e": [{"site": "Li1", "mean": 0.99, "tensor": [[1.07, 0.14, 0], [-0.14, 1.07, 0], [0, 0, 0.82]]}, {"site": "Li2", "mean": 1.03, "tensor": [[1.06, -0.16, 0], [0.16, 1.06, 0], [0, 0, 0.99]]}, {"site": "Li3", "mean": 0.85, "tensor": [[0.84, -0.05, -0.06], [-0.05, 0.92, 0.2], [0.01, 0.31, 0.8]]}, {"site": "Li4", "mean": 0.94, "tensor": [[0.76, -0.22, 0.08], [-0.24, 1.02, 0.19], [0.03, 0.09, 1.05]]}, {"site": "Ta", "mean": 2.86, "tensor": [[2.9, 0.02, 0], [-0.02, 2.9, 0], [0, 0, 2.79]]}, {"site": "O", "mean": -1.97, "tensor": [[-2.08, -0.08, 0], [0.08, -2.08, 0], [0, 0, -1.76]]}, {"site": "N1", "mean": -2.19, "tensor": [[-1.61, 0.03, 0], [-0.03, -1.61, 0], [0, 0, -3.36]]}, {"site": "N2", "mean": -2.36, "tensor": [[-2.2, 0.76, -0.31], [0.77, -2.92, 0.49], [-0.33, 0.4, -1.97]]}]}, "ground_state": {"method": "r²SCAN", "program": "dft", "energy_above_hull_meV_per_atom": 0, "magnetic_order": "none"}, "run_times": {"this_property": ["HSE06 single point (27 atoms, 16 k-points): 10 s on 16 vCPUs (AMD EPYC).", "HSE06 DFPT permittivity and Born charges with their ground state (27 atoms, 16 k-points, further k-points of its own for the field's response): 45 s on 16 vCPUs (AMD EPYC).", "Together these used 15 vCPU-minutes."]}}